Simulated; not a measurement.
{"formula": "BiSbO4", "space_group": "C2/c", "property": "lattice thermal conductivity", "of": {"temperature_K": 300}, "method": {"name": "the phonons' Boltzmann equation with three-phonon, four-phonon and isotope scattering, and wave-like tunnelling between branches, on forces from r²SCAN", "program": "The DFT code, phono3py 4.13 and FourPhonon 1.3, with our own scripts for the force constants", "known_error": "In our test of r²SCAN near 300 K on 44 crystals that are bonded in three dimensions, it lay typically 13% above single crystals' measured values and 50% above polycrystals', and one in ten was off by a factor of 2."}, "notes": ["The conductivity is a mean over directions, for the perfect lattice as it is at 0 K, whether or not that survives to this temperature.", "The force constants were fitted to the forces in 118 randomly displaced supercells, with Born charges found by perturbation theory with r²SCAN.", "The strongest bonds set the cubic forces' share, which says little of a loosely held atom.", "The carriers' medians are weighted by the heat that each mode carries, and that of the free path needn't be the product of the other two. These medians follow whichever modes still carry the heat, so more scattering can raise them.", "Branches are counted from the lowest at each wavevector.", "The phonons' mesh has 810 wavevectors, and a listed mode's share of the heat is that of all its equivalent wavevectors together. The modes nearest Γ also stand for the longer waves that the mesh misses, so their shares, and those of the lowest frequencies, depend on the mesh.", "Tunnelling between branches is in the conductivity, and is left out of the shares of the heat and of the medians.", "The grains' walls are taken to scatter every phonon. The values by axis within one grain have the bulk crystal's tunnelling.", "Wavevectors q are in the reciprocal axes of the conventional cell.", "The vibrations are calculated without spin–orbit coupling, which can shift them with such heavy atoms.", "The remaining notes are on the crystal's structure and ground state.", "With spin–orbit coupling a gap in r²SCAN is usually too narrow, so it needn't be nearer the real one than the gap without."], "values": {"conductivity_W_per_m_K": 7.7, "conductivity_by_axis_W_per_m_K": {"a": 8.2, "b": 6.9, "c": 9.2}, "principal_conductivities_W_per_m_K": [6.0, 6.9, 10], "isotopically_pure_conductivity_W_per_m_K": 7.8, "conductivity_in_100_nm_grains_W_per_m_K": 5.0, "conductivity_by_axis_within_one_100_nm_grain_W_per_m_K": {"a": 5.3, "b": 4.2, "c": 6.1}, "frequency_below_which_heat_is_carried_in_100_nm_grains_cm-1": {"50%": 79, "90%": 266}, "percent_of_heat_by_the_lowest_three_branches_in_100_nm_grains": 47, "lattice_thermal_diffusivity_mm2_per_s": 3.2, "isochoric_heat_capacity_MJ_per_m3_K": 2.43, "heat_carriers": {"median_free_path_nm": 30, "median_speed_km_per_s": 2.3, "median_lifetime_ps": 15, "percent_of_heat_capacity_that_carries_half_the_heat": 1.5}, "frequency_below_which_heat_is_carried_cm-1": {"50%": 54, "90%": 212}, "percent_of_heat_by_frequency_cm-1": {"0 to 50": 47, "50 to 100": 26, "100 to 150": 10, "150 to 200": 6, "200 to 250": 3, "250 to 300": 3, "over 300": 5}, "percent_of_heat_by_branch": {"1": 22, "2": 19, "3": 22, "4": 8, "5": 6, "6": 2, "7 to 36": 20}, "modes_that_carry_the_most_heat": [{"branch": 3, "at": "q = (0, 1/9, 0)", "equivalent_wavevectors": 2, "frequency_cm-1": 36, "speed_km_per_s": 4.5, "lifetime_ps": 99, "percent_of_heat": 3.8}, {"branch": 3, "at": "q = (0, 0, 1/9)", "equivalent_wavevectors": 2, "frequency_cm-1": 32, "speed_km_per_s": 5.1, "lifetime_ps": 86, "percent_of_heat": 3.6}, {"branch": 3, "at": "q = (1/5, 0, 0)", "equivalent_wavevectors": 2, "frequency_cm-1": 30, "speed_km_per_s": 5.5, "lifetime_ps": 69, "percent_of_heat": 2.6}, {"branch": 1, "at": "q = (1/5, 1/9, 0)", "equivalent_wavevectors": 4, "frequency_cm-1": 25, "speed_km_per_s": 2.9, "lifetime_ps": 87, "percent_of_heat": 2.1}, {"branch": 2, "at": "q = (0, 1/9, 0)", "equivalent_wavevectors": 2, "frequency_cm-1": 26, "speed_km_per_s": 3.1, "lifetime_ps": 98, "percent_of_heat": 1.8}, {"branch": 3, "at": "q = (1/5, 0, −1/9)", "equivalent_wavevectors": 2, "frequency_cm-1": 46, "speed_km_per_s": 5.4, "lifetime_ps": 39, "percent_of_heat": 1.7}, {"branch": 1, "at": "q = (1/5, 0, −1/9)", "equivalent_wavevectors": 2, "frequency_cm-1": 23, "speed_km_per_s": 3.1, "lifetime_ps": 100, "percent_of_heat": 1.5}, {"branch": 2, "at": "q = (0, 1/9, 1/9)", "equivalent_wavevectors": 4, "frequency_cm-1": 29, "speed_km_per_s": 2.6, "lifetime_ps": 66, "percent_of_heat": 1.3}], "heat_capacity_weighted_anharmonic_linewidth_percent_of_frequency": 1.4, "cubic_forces_at_classical_thermal_displacements_percent_of_harmonic": 13, "four_phonon_percent_of_heat_carrying_phonons_scattering": 10, "tunnelling_percent_of_conductivity": 4}, "structure": {"cell": {"a": 12.056, "b": 4.917, "c": 5.507, "beta": 104.96}, "sites": [["Bi", "4e", 0, 0.2379, 0.25], ["Sb", "4c", 0.25, 0.25, 0], ["O", "8f", 0.0963, 0.0921, 0.9614], ["O", "8f", 0.1879, 0.4599, 0.6828]], "relaxed_in": "r²SCAN", "starting_structure": "a measured one from the Crystallography Open Database"}, "ground_state": {"method": "r²SCAN", "program": "dft", "energy_above_hull_meV_per_atom": 0, "magnetic_order": "none"}, "notes_on_the_results": {"notes": ["The direction of the lowest principal value lies 31° from the normal to b and c.", "The conductivity would be 12% higher without four-phonon scattering, and unchanged in the relaxation-time approximation.", "Our own correction for the longest sound waves, which phono3py's mesh samples poorly, gives 12% of the conductivity.", "Tunnelling isn't calculated again for the mean values without four-phonon scattering, with one isotope of each element and in grains, but is held at 0.27 W/(m K).", "By the fitted force constants, the lowest optical mode at Γ is 59 cm⁻¹, moving the atoms mostly along a, with 99% of its kinetic energy on Bi; and the lowest mode of the waves that double the cell, at the zone-boundary point q = (1, 0, 0), is 28 cm⁻¹, with 79% of its kinetic energy on Bi and 13% on Sb. Under 40 cm⁻¹ the fit can be off by tens of cm⁻¹, and can hide a weak instability.", "A separate calculation of its harmonic spectrum, by frozen waves, found no imaginary mode at its own wavevectors.", "The remaining notes are on the crystal's structure and ground state.", "Without spin–orbit coupling, a wide gap in r²SCAN of an oxide of Bi is typically within about 10% of the measured edge of absorption."]}, "run_times": {"this_property": ["Drawing of randomly displaced supercells: 1 s on 4 vCPUs (AMD EPYC).", "r²SCAN single point, 34 runs: from 7 s (60 atoms, 2×2×2 k-mesh) to 16 s (60 atoms, 6 k-points) on 16 vCPUs (AMD EPYC), summing to 6.2 min.", "r²SCAN single point, 88 runs: from 11 s (36 atoms, 2×2×2 k-mesh) to 48 s (48 atoms, 2×2×2 k-mesh) on 4 vCPUs (AMD EPYC), summing to 34 min.", "r²SCAN DFPT permittivity and Born charges with their ground state (12 atoms, 60 k-points, further k-points of its own for the field's response): 13 s on 16 vCPUs (AMD EPYC).", "phono3py and FourPhonon, phonon Boltzmann transport with three-phonon scattering and randomly sampled four-phonon processes, after a fit of force constants to given forces (12 atoms, 810 three-phonon q-points): 6.2 min on 16 vCPUs (AMD EPYC).", "Together these used 5.6 vCPU-hours."]}}